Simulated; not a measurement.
{"formula": "Ag2CdSiS4", "space_group": "I-42m", "property": "relaxed structure and formation energy", "method": {"name": "r²SCAN", "program": "dft", "known_error": "On compounds other than oxides and halides in our tests, it missed measured formation enthalpies by 0.06 eV per atom and volumes by 1.6% on average. Its competing phases and elements may have used any of our builds. Put on one zero, their energies agreed within 0.13 meV per atom in nine of ten, but about one magnetic run in fifty ended in another state."}, "notes": ["A learned potential took the relaxation's first steps, and DFT finished it. No distortion of lower symmetry was looked for, except any that an order of spins or orbitals brings, so the crystal may be unstable against one.", "The hull is built from a list of measured and predicted phases of these elements, in the same method. Most of those were relaxed by a learned potential and then loosely by DFT, which in a few left the potential's cell as it was.", "In our tests the cohesive energies of 22 transition metals missed by 0.4 eV per atom on average, and a compound carries its elements' errors in proportion.", "The formation energy is relative to fcc Ag, hcp Cd, diamond Si and orthorhombic S₈.", "r²SCAN puts Cu's and Ag's filled d levels too high, so such a compound's gap is typically 0.6 to 1.1 eV too narrow, and can close."], "values": {"formation_energy_eV_per_atom": -0.562, "energy_above_hull_meV_per_atom": 14, "cohesive_energy_eV_per_atom": 3.47, "band_gap_eV": 1.41, "gap_is_direct": false, "least_direct_gap_eV": 1.56, "density_g_per_cm3": 4.51, "volume_Å3_per_atom": 22.27, "magnetic_order": "none", "dimensions_of_bonding": 3, "is_polar": false, "nearest_neighbours_Å": {"Si–S": 2.14, "Ag–S": 2.55, "Cd–S": 2.57}, "neighbours": {"Ag": "4 S at 2.55 Å [AgS₄ tetrahedron, angles 102 to 113°]", "Cd": "4 S at 2.57 Å [CdS₄ tetrahedron, angles 105 to 120°]", "Si": "4 S at 2.14 Å [SiS₄ tetrahedron]", "S": "1 Si at 2.14 Å, 2 Ag at 2.55 Å and 1 Cd at 2.57 Å"}, "shortest_distances_of_other_pairs_Å": {"Ag–Ag": 3.92, "Cd–Si": 3.92}, "lowest_mixture_of_other_formulas": [{"formula": "Ag4CdSi2S7", "space_group": "Cc", "share_of_atoms": 0.7, "formation_energy_eV_per_atom": -0.526, "structure_is_by_analogy": true}, {"formula": "Cd4SiS6", "space_group": "Cc", "share_of_atoms": 0.206, "formation_energy_eV_per_atom": -0.811, "structure_is_from": "the Materials Project"}, {"formula": "Ag8SiS6", "space_group": "Pna2_1", "share_of_atoms": 0.094, "formation_energy_eV_per_atom": -0.295, "structure_is_from": "the Materials Project"}], "energy_above_that_mixture_meV_per_atom": 2}, "measured": ["Measured on Ag2CdSiS4 (Pmn21): band gap 2.56 eV (powder, diffuse reflectance)."], "structure": {"cell": {"a": 5.548, "c": 11.576}, "sites": [["Ag", "4d", 0, 0.5, 0.25], ["Cd", "2a", 0, 0, 0], ["Si", "2b", 0, 0, 0.5], ["S", "8i", 0.2173, 0.2173, 0.3884]], "relaxed_in": "r²SCAN", "before_relaxation": {"source": "a calculated one, made by putting other elements into a structure from the Materials Project or the Crystallography Open Database and relaxing it with the learned potential PET-OMat", "space_group": "I-42m", "cell": {"a": 5.601, "c": 11.635}, "sites": [["Ag", "4d", 0, 0.5, 0.25], ["Cd", "2a", 0, 0, 0], ["Si", "2b", 0, 0, 0.5], ["S", "8i", 0.2165, 0.2165, 0.3875]]}}, "notes_on_the_results": {"notes": ["Through its 4 S, Ag shares corners with 4 Ag (Ag–S–Ag 101°), 4 Cd and 4 Si. Through its 4 S, Cd shares corners with 8 Ag and 4 Si. Through its 4 S, Si shares corners with 8 Ag and 4 Cd.", "The crystal lies 14 meV per atom above another structure of this formula, one built by analogy with a form of Li₂CdSiS₄, in space group Pmn2_1. That structure has a formation energy of −0.576 eV per atom and 22.2 Å³ per atom, and is listed with 16 atoms in its primitive cell. On its own mesh of k-points, that structure's gap is 1.5 eV in r²SCAN.", "No moments survive from a start with parallel spins.", "The band gap is indirect, from the zone-boundary point k = (0.5, 0.5, 0) to Γ. The least direct gap lies at Γ. Here k is in the reciprocal axes of the conventional cell."]}, "run_times": {"relaxation_and_ground_state": ["The learned potential PET-MAD, first guess at the structure, which DFT may not use (8 atoms): 10 s on 4 vCPUs (Intel Xeon).", "r²SCAN single point, 2 runs (8 atoms): 10 s (200 k-points) and 11 s (75 k-points, spin-polarised) on 4 vCPUs (AMD EPYC).", "r²SCAN relaxation (8 atoms, 75 k-points, 4 steps): 11 s on 4 vCPUs (AMD EPYC).", "r²SCAN single point with band energies, 2 runs (8 atoms, 75 k-points): 9 s (bands at 12 k-points) and 11 s (bands at 39 k-points) on 4 vCPUs (AMD EPYC).", "Together these used 4.1 vCPU-minutes."]}}